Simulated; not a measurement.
{"series": "Guests put into the same voids of amorphous Ni₆₀Nb₄₀, in which only the guest changes", "guest": "W", "host": "amorphous Ni₆₀Nb₄₀", "what": "One extra W atom, put in turn into each cell's roomiest void and the roomiest that lies 4.5 Å or more from that, and the lowest way that was found out of the place in which it comes to rest. That can be the site of a host atom, which it has pushed away. These are single hops, often uphill or with neighbours moving too, and not a path across the film.", "method": "Plane-wave PAW DFT in our DFT code, in neutral cells at the host's own lattice, with a Gaussian smearing of 0.1 eV and no vibrational terms. r²SCAN relaxed the atoms to about 0.025 eV/Å, and ran climbing-image elastic bands to 0.06, at the one k-point (¼, ¼, ¼) and without the program's default test that a top has only one unstable direction. Its energies are single points with a search for lower electronic states, on a shifted 2×2×2 mesh, with a smooth cutoff centred on 510 eV, and are extrapolated to no smearing. PBEsol and RPBE have the same structures, scaled to the host's volume in that functional, with no relaxation or search of their own, so a very low barrier can come out negative. They start from r²SCAN's state, or for a foreign guest from V to Ni afresh, with a moment on it.", "search": "The learned potential PET-MAD-S 1.6 let the guest fall, up to six times, to any lower state that it found within 2 Å or behind a barrier under 0.3 eV. It then pulled it in up to 16 directions until it rested in a well 2 Å or more away, and relaxed up to six of those paths. r²SCAN ran up to four of the lowest. From r²SCAN's start, another learned potential then made bands to up to 32 points around the guest, and r²SCAN ran up to three of the lowest. Where r²SCAN met a lower start, both searches proposed again from there, for up to six rounds in all. r²SCAN's lowest band from the last start that moves the guest 1.8 Å or more is given, with any that ends in a well preferred.", "definitions": "The solution energy is the cell's with the guest, less the host's and that of an atom of the guest's element. Where the host relaxed to a lower state once the guest was taken out, that state is the reference (host_settled_by_eV). The barrier is the path's top over its start, and the top over the element is the sum of those two. Any settling of the glass along the path counts in its top and end. An element's reference is its crystal, relaxed in each functional: body-centred cubic W. A rate is (kT/h) exp(−barrier/kT), with that prefactor assumed, for a guest that is already at the start. It ignores the hop back, and so is no rate of diffusion. Neighbours lie within 0.45 Å of the sum of the two covalent radii. Charges and volumes are Bader's, and are null where the program warned of unstable basins at or beside the guest, and for Be, whose charges proved erratic. Moments are Hirshfeld's, and in a host that is otherwise no magnet a small one on the cell alone may be an artefact. atoms_near lists those within 3.6 Å of the guest, by their x, y and z from it in Å. band is at the one k-point, and gives each image's distance of the guest from its start in Å, and its energy in eV. Of the other bands, an unfinished one was usually stopped as too high, so its top is no saddle, and one to no well ends under 0.05 eV below its top. band's_warnings are the program's own codes. estimated_change_at_a_relaxed_volume_eV comes from the pressures and the bulk modulus, and isn't included in any value.", "lab_check": "This missed its check. In 16 scored cases in glasses of metals alone, the main method's mean barrier was on average 48% from the measured activation energy of diffusion (Hahn et al., 1987; Dörner and Mehrer, 1991; Sharma et al., 1994; Faupel et al., 2003; Rigoni et al., 2024), and too low in all, where our mark was 20%. So these single hops' barriers and rates shouldn't be taken for those of long-range diffusion. Changes between guests in one glass were off by a mean of 0.18 eV, or 65% of their measured size, and 8 of the 8 over 0.3 eV had the right sign. Ag's mean barrier in CuZr was 32% over a doubtful measurement that we had set aside beforehand. No solution energy was checked.", "known_errors": "Sites differ, so in nitrides and carbides a case's mean solution energy has a standard error of about 0.24 eV (34% of its typical size), and its mean barrier one of 0.23 eV (18%). In other hosts those are 0.16 eV (26%) and 0.18 eV (16%). A missed path leaves a barrier too high, and a missed site leaves a solution energy too high and usually its barrier too low. A settling of the glass that no run exposed counts as binding, and leaves a solution energy too low. The later rounds of the search lowered the first round's top by over 0.1 eV in 161 of 791 voids. In 5% of hops the motion across the top is chiefly the host's, so the barrier of the guest's own step may differ. In 15 cases, a search twice as hard from another seed moved 90 solution energies by a mean of 0.24 eV (31% of their mean size): 22 down and 14 up by over 0.1 eV, and at worst by 2.0. It moved 88 barriers by a mean of 0.29 eV (22% of their mean size): 22 down and 24 up by over 0.1 eV, and at worst by 2.5. It moved those 15 cases' mean barriers by a mean of 0.16 eV (12% of their mean size). Going from the one k-point to the mesh moved 1309 barriers of voids and vacancies by a mean of 0.05 eV (5% of their mean size), and a 3×3×3 mesh then moved 16 voids' barriers by a mean of 0.02 eV (1% of their mean size). VASP's r²SCAN, on the same structures, differed from 23 barriers by a mean of 0.005 eV (0.5% of their mean size). The test of a top's order left 13 voids' barriers unchanged, 12 of them in metallic glasses. Three more, in trial cells of nitrides, gave no comparison, as the repeat found a lower start. No larger cell was tried.", "the_host": {"cells": "3 periodic cells with no surface, chosen from four or five for a low energy and no strong Bragg peak, though so small a cell can be partly ordered or demixed. Learned potentials quenched them from the melt (NEP89, under 1 GPa, at about 1, 2 and 6 K/ps). The learned PET-MAD-S 1.6 annealed each briefly and kept whichever of 580 or more local disturbances, swaps of unlike atoms among them, lowered it, and r²SCAN relaxed it to about zero stress. Such a glass can still settle further, and a deposited film can be more porous, less pure or crystalline.", "atoms_in_a_cell": {"Nb": 40, "Ni": 60}, "in_r²SCAN_without_spin": {"density_g_cm3": 8.9, "one_cell's_rough_bulk_modulus_GPa": 210, "states_at_the_Fermi_level_per_eV_and_atom": 0.9, "mean_Bader_charges_e": {"Nb": 0.94, "Ni": -0.62}}}, "over_the_voids": {"solution_energy_eV": {"count": 6, "mean": {"r²SCAN": 1.01, "PBEsol": 0.97, "RPBE": 0.95}, "r²SCAN's_range": [0.3, 1.83], "r²SCAN's_standard_error": 0.21, "methods'_agreement_beyond_0.05_eV": {"on_each_member's_sign": {"agree": 6, "disagree": 0}, "on_each_pair's_order": {"agree": 14, "disagree": 0, "too_close_to_tell": 1}}}, "barrier_eV": {"count": 6, "mean": {"r²SCAN": 1.69, "PBEsol": 1.67, "RPBE": 1.54}, "r²SCAN's_range": [2.42], "r²SCAN's_standard_error": 0.18, "methods'_agreement_beyond_0.05_eV": {"on_each_member's_sign": {"agree": 6, "disagree": 0}, "on_each_pair's_order": {"agree": 12, "disagree": 0, "too_close_to_tell": 3}}}, "top_over_the_element_eV": {"count": 6, "mean": {"r²SCAN": 2.71, "PBEsol": 2.63, "RPBE": 2.48}, "r²SCAN's_range": [3.33], "r²SCAN's_standard_error": 0.17, "methods'_agreement_beyond_0.05_eV": {"on_each_member's_sign": {"agree": 6, "disagree": 0}, "on_each_pair's_order": {"agree": 14, "disagree": 0, "too_close_to_tell": 1}}}}, "voids": [{"cell": 1, "took_the_site_of_a_host_atom": "Nb", "doubts": ["Some of these results are doubtful; see the notes after them."], "solution_energy_eV": {"r²SCAN": 1.31, "PBEsol": 1.24, "RPBE": 1.18}, "barrier_eV": {"r²SCAN": 1.42, "PBEsol": 1.52, "RPBE": 1.4}, "top_over_the_element_eV": {"r²SCAN": 2.73, "PBEsol": 2.76, "RPBE": 2.58}, "end_over_start_eV": {"r²SCAN": 1.25, "PBEsol": 1.34, "RPBE": 1.27}, "log10_of_the_hop's_rate_per_s": {"100 °C": {"r²SCAN": -6.3, "PBEsol": -7.6, "RPBE": -6.0, "spread": 1.6}, "400 °C": {"r²SCAN": 2.5, "PBEsol": 1.8, "RPBE": 2.7, "spread": 0.9}}, "in_r²SCAN": {"start's_distance_from_the_void_Å": 1.7, "at_the_start": {"neighbours": {"Nb": {"count": 6, "shortest_Å": 2.56, "mean_Å": 2.89}, "Ni": {"count": 7, "shortest_Å": 2.46, "mean_Å": 2.61}}, "charge_e": -0.05, "volume_Å³": 16.2, "moment_μB": 0.0, "cell's_moment_μB": 1.0, "atoms_near": "Ni 2.24 0.97 0.30; Ni -0.30 -1.67 1.83; Ni 1.87 -1.55 0.75; Nb 0.21 -0.92 -2.38; Ni -1.07 1.52 -1.81; Ni 1.16 0.50 2.27; Ni 1.28 1.33 -1.91; Nb -1.49 0.43 2.16; Nb -2.57 -0.42 -0.83; Nb 0.22 2.77 0.18; Ni -2.19 1.87 0.31; Nb -0.13 -2.92 -0.61; Ni -2.40 -2.34 0.65; Nb 3.32 -0.40 -1.31"}, "host_atoms_displaced_over_1_Å_at_the_start": {"Nb": 3, "Ni": 5}, "rise_in_the_cell's_pressure_on_insertion_GPa": 2.81, "estimated_change_at_a_relaxed_volume_eV": {"solution_energy": -0.16, "barrier": -0.09}, "at_the_top": {"neighbours": {"Nb": {"count": 6, "shortest_Å": 2.56, "mean_Å": 3.03}, "Ni": {"count": 8, "shortest_Å": 2.4, "mean_Å": 2.62}}, "charge_e": 0.16, "volume_Å³": 15.6, "moment_μB": 0.0, "atoms_near": "Ni 0.72 2.28 0.18; Ni -1.88 -0.73 1.31; Ni 0.17 -1.96 1.43; Nb -2.13 0.07 -1.41; Ni 0.65 -2.14 -1.26; Nb 1.93 0.32 1.71; Nb 2.09 0.83 -1.47; Ni -0.62 1.51 2.14; Ni 0.23 -0.23 -2.71; Ni -0.40 1.99 -1.91; Ni 2.30 -1.86 0.34; Nb -1.68 -2.58 -0.63; Nb -0.46 -0.86 3.45; Nb -1.61 3.20 0.21"}, "moving_most_across_the_top": "Ni, 4.9 Å from the guest", "at_the_end": {"neighbours": {"Nb": {"count": 5, "shortest_Å": 2.52, "mean_Å": 2.94}, "Ni": {"count": 8, "shortest_Å": 2.41, "mean_Å": 2.62}}, "charge_e": 0.22, "volume_Å³": 15.6, "moment_μB": 0.0}, "jump_Å": 2.02, "neighbours_left_behind": 4, "other_atoms_that_moved_over_1_Å": ["Ni 1.4", "Nb 1.3", "Nb 1.0"], "band": [[0.0, 0.0], [0.1, 0.17], [0.3, 0.52], [0.7, 0.83], [1.0, 1.29], [1.3, 1.6], [1.6, 1.49], [1.8, 1.59], [1.9], [2.0, 1.58], [2.0, 1.49]], "other_bands'_tops_eV": ["1.82 (unfinished)", "2.23 (unfinished)", "2.81 (unfinished)", "2.90 (unfinished)"], "moved_with_spin": false, "rise_in_the_cell's_pressure_from_start_to_top_GPa": 0.7}, "notes_on_the_results": {"doubts": ["The motion across the top is chiefly that of other atoms, so the barrier of the hopping atom's own step may differ."]}}, {"cell": 1, "solution_energy_eV": {"r²SCAN": 1.01, "PBEsol": 0.97, "RPBE": 0.98}, "barrier_eV": {"r²SCAN": 1.43, "PBEsol": 1.35, "RPBE": 1.2}, "top_over_the_element_eV": {"r²SCAN": 2.43, "PBEsol": 2.32, "RPBE": 2.18}, "end_over_start_eV": {"r²SCAN": 1.25, "PBEsol": 1.14, "RPBE": 1.02}, "log10_of_the_hop's_rate_per_s": {"100 °C": {"r²SCAN": -6.4, "PBEsol": -5.3, "RPBE": -3.3, "spread": 3.1}, "400 °C": {"r²SCAN": 2.5, "PBEsol": 3.0, "RPBE": 4.2, "spread": 1.7}}, "in_r²SCAN": {"start's_distance_from_the_void_Å": 0.6, "at_the_start": {"neighbours": {"Nb": {"count": 6, "shortest_Å": 2.67, "mean_Å": 3.02}, "Ni": {"count": 6, "shortest_Å": 2.29, "mean_Å": 2.39}}, "charge_e": 0.2, "volume_Å³": 15.5, "moment_μB": 0.0, "atoms_near": "Ni -1.23 1.21 1.50; Ni 0.42 -2.19 0.55; Ni -0.83 0.53 -2.18; Ni 1.66 0.91 -1.47; Ni 1.33 1.69 1.13; Ni 0.55 -1.55 -1.92; Nb -2.37 -1.09 -0.59; Nb 2.71 -1.13 -0.12; Nb 1.40 -0.63 2.54; Nb -0.06 2.89 -0.74; Nb -1.68 -1.29 2.36; Nb -2.62 2.03 -0.67; Ni -1.20 -3.11 -1.11"}, "host_atoms_displaced_over_1_Å_at_the_start": {}, "rise_in_the_cell's_pressure_on_insertion_GPa": 2.66, "estimated_change_at_a_relaxed_volume_eV": {"solution_energy": -0.14, "barrier": -0.02}, "at_the_top": {"neighbours": {"Nb": {"count": 6, "shortest_Å": 2.43, "mean_Å": 3.1}, "Ni": {"count": 8, "shortest_Å": 2.35, "mean_Å": 2.66}}, "charge_e": 0.32, "volume_Å³": 16.1, "moment_μB": 0.0, "atoms_near": "Ni 0.62 2.17 -0.68; Ni -2.11 0.61 -0.94; Nb 1.56 -1.53 1.05; Ni -0.71 -1.62 -1.69; Ni 1.81 1.30 1.42; Ni 2.52 0.47 -0.78; Ni -0.02 0.59 2.64; Ni -2.25 0.25 1.66; Nb -1.04 2.54 1.15; Nb -2.45 -1.70 0.33; Nb -0.62 -1.78 2.63; Ni -0.30 -3.23 0.25; Nb 1.95 -1.66 -2.07; Ni 1.05 0.36 -3.28"}, "moving_most_across_the_top": "Ni, 2.4 Å from the guest", "at_the_end": {"neighbours": {"Nb": {"count": 5, "shortest_Å": 2.41, "mean_Å": 2.92}, "Ni": {"count": 8, "shortest_Å": 2.33, "mean_Å": 2.62}}, "charge_e": 0.25, "volume_Å³": 15.8, "moment_μB": 0.0}, "jump_Å": 2.31, "neighbours_left_behind": 6, "other_atoms_that_moved_over_1_Å": ["Nb 1.2", "Ni 1.1"], "band": [[0.0, 0.0], [0.2, 0.12], [0.4, 0.39], [0.7, 0.69], [1.2, 0.87], [1.5, 0.28], [1.7, 0.01], [1.8, 0.6], [2.1, 1.13], [2.2, 1.33], [2.3, 1.1]], "other_bands'_tops_eV": ["1.49", "1.77 (unfinished)", "1.79 (unfinished)", "1.79 (unfinished)", "2.07 (unfinished)"], "moved_with_spin": false, "rise_in_the_cell's_pressure_from_start_to_top_GPa": 0.16}}, {"cell": 2, "took_the_site_of_a_host_atom": "Nb", "solution_energy_eV": {"r²SCAN": 1.83, "PBEsol": 1.72, "RPBE": 1.57}, "barrier_eV": {"r²SCAN": 1.5, "PBEsol": 1.49, "RPBE": 1.35}, "top_over_the_element_eV": {"r²SCAN": 3.33, "PBEsol": 3.21, "RPBE": 2.92}, "end_over_start_eV": {"r²SCAN": 0.06, "PBEsol": 0.06, "RPBE": 0.12}, "log10_of_the_hop's_rate_per_s": {"100 °C": {"r²SCAN": -7.4, "PBEsol": -7.2, "RPBE": -5.4, "spread": 2.0}, "400 °C": {"r²SCAN": 1.9, "PBEsol": 2.0, "RPBE": 3.0, "spread": 1.1}}, "in_r²SCAN": {"start's_distance_from_the_void_Å": 1.4, "at_the_start": {"neighbours": {"Nb": {"count": 6, "shortest_Å": 2.63, "mean_Å": 2.73}, "Ni": {"count": 7, "shortest_Å": 2.47, "mean_Å": 2.79}}, "charge_e": -0.33, "volume_Å³": 17.3, "moment_μB": 0.0}, "host_atoms_displaced_over_1_Å_at_the_start": {"Nb": 1, "Ni": 1}, "rise_in_the_cell's_pressure_on_insertion_GPa": 2.68, "estimated_change_at_a_relaxed_volume_eV": {"solution_energy": -0.15, "barrier": -0.06}, "at_the_top": {"neighbours": {"Nb": {"count": 5, "shortest_Å": 2.45, "mean_Å": 2.64}, "Ni": {"count": 6, "shortest_Å": 2.32, "mean_Å": 2.7}}, "charge_e": -0.31, "volume_Å³": 17.1, "moment_μB": 0.0, "atoms_near": "Ni -2.14 -0.44 -0.78; Ni 2.37 0.08 -0.26; Nb 0.78 0.88 2.15; Nb 0.13 0.12 -2.52; Nb 0.04 -2.63 0.28; Ni -1.81 -0.88 1.76; Nb 0.88 2.54 -0.18; Ni 1.87 -1.43 1.55; Ni -1.42 1.90 -1.62; Nb -2.17 1.65 0.93; Ni -1.02 -2.16 -2.02"}, "moving_most_across_the_top": "the guest", "at_the_end": {"neighbours": {"Nb": {"count": 6, "shortest_Å": 2.43, "mean_Å": 3.0}, "Ni": {"count": 8, "shortest_Å": 2.34, "mean_Å": 2.69}}, "charge_e": 0.17, "volume_Å³": 15.8, "moment_μB": 0.0}, "jump_Å": 3.3, "neighbours_left_behind": 7, "other_atoms_that_moved_over_1_Å": ["Nb 1.8", "Ni 1.6", "Ni 1.2"], "band": [[0.0, 0.0], [0.1, 0.22], [0.2, 0.47], [0.5, 1.1], [0.9, 1.45], [1.3, 1.27], [1.5, 1.35], [2.0, 1.15], [2.6, 0.44], [2.9, 0.18], [3.3, -0.02]], "other_bands'_tops_eV": ["1.45", "1.82 (unfinished)", "2.07 (unfinished)", "2.11 (unfinished)"], "moved_with_spin": false, "rise_in_the_cell's_pressure_from_start_to_top_GPa": 0.5}}, {"cell": 2, "took_the_site_of_a_host_atom": "Ni", "solution_energy_eV": {"r²SCAN": 0.91, "PBEsol": 0.97, "RPBE": 1.02}, "barrier_eV": {"r²SCAN": 2.03, "PBEsol": 1.94, "RPBE": 1.78}, "top_over_the_element_eV": {"r²SCAN": 2.95, "PBEsol": 2.91, "RPBE": 2.8}, "end_over_start_eV": {"r²SCAN": 1.09, "PBEsol": 0.98, "RPBE": 0.93}, "log10_of_the_hop's_rate_per_s": {"100 °C": {"r²SCAN": -14.6, "PBEsol": -13.4, "RPBE": -11.2, "spread": 3.4}, "400 °C": {"r²SCAN": -2.1, "PBEsol": -1.4, "RPBE": -0.2, "spread": 1.9}}, "in_r²SCAN": {"start's_distance_from_the_void_Å": 2.7, "at_the_start": {"neighbours": {"Nb": {"count": 7, "shortest_Å": 2.85, "mean_Å": 3.21}, "Ni": {"count": 8, "shortest_Å": 2.33, "mean_Å": 2.53}}, "charge_e": 0.43, "volume_Å³": 15.2, "moment_μB": 0.0, "atoms_near": "Ni -0.91 -1.58 1.45; Ni -1.03 2.18 0.18; Ni 1.59 -0.29 -1.81; Ni -1.13 0.75 2.13; Ni 0.44 -2.48 -0.43; Ni 2.51 -0.05 0.55; Ni -0.52 -1.34 -2.17; Ni -2.39 -0.13 -1.48; Nb -0.53 1.26 -2.50; Nb 1.62 2.27 -0.75; Nb 1.24 1.81 2.00; Nb 1.65 -2.23 1.64; Nb -3.16 0.16 0.82; Ni 2.78 -2.00 -0.89; Nb -2.07 -2.81 -0.80"}, "host_atoms_displaced_over_1_Å_at_the_start": {"Nb": 2, "Ni": 6}, "rise_in_the_cell's_pressure_on_insertion_GPa": 3.08, "estimated_change_at_a_relaxed_volume_eV": {"solution_energy": -0.19, "barrier": -0.03}, "at_the_top": {"neighbours": {"Nb": {"count": 4, "shortest_Å": 2.55, "mean_Å": 2.8}, "Ni": {"count": 7, "shortest_Å": 2.37, "mean_Å": 2.52}}, "charge_e": 0.17, "volume_Å³": 15.9, "moment_μB": 0.0}, "moving_most_across_the_top": "Ni, 2.4 Å from the guest", "at_the_end": {"neighbours": {"Nb": {"count": 5, "shortest_Å": 2.64, "mean_Å": 2.93}, "Ni": {"count": 10, "shortest_Å": 2.6, "mean_Å": 2.77}}, "charge_e": 0.2, "volume_Å³": 16.5, "moment_μB": 0.0}, "jump_Å": 2.23, "neighbours_left_behind": 6, "other_atoms_that_moved_over_1_Å": ["Ni 2.2", "Ni 1.9", "Ni 1.4"], "band": [[0.0, 0.0], [0.3, 0.23], [0.5, 0.75], [0.8, 1.34], [1.0, 1.83], [1.3, 2.07], [1.7, 1.91], [2.1, 1.76], [2.2, 1.6], [2.2, 1.32], [2.2, 1.0]], "other_bands'_tops_eV": ["2.38", "2.35 (unfinished)", "2.59 (unfinished)", "2.73 (unfinished)", "3.48 (unfinished)"], "moved_with_spin": false, "rise_in_the_cell's_pressure_from_start_to_top_GPa": 0.27}}, {"cell": 3, "took_the_site_of_a_host_atom": "Ni", "solution_energy_eV": {"PBEsol": 0.7}, "barrier_eV": {"PBEsol": 1.26, "RPBE": 1.18}, "top_over_the_element_eV": {"PBEsol": 1.97, "RPBE": 1.9}, "end_over_start_eV": {"PBEsol": -0.08, "RPBE": -0.05}, "log10_of_the_hop's_rate_per_s": {"100 °C": {"r²SCAN": -5.5, "PBEsol": -4.2, "RPBE": -3.0, "spread": 2.5}, "400 °C": {"r²SCAN": 3.0, "PBEsol": 3.7, "RPBE": 4.3, "spread": 1.3}}, "in_r²SCAN": {"start's_distance_from_the_void_Å": 2.1, "at_the_start": {"neighbours": {"Nb": {"count": 5, "shortest_Å": 2.56, "mean_Å": 2.98}, "Ni": {"count": 8, "shortest_Å": 2.4, "mean_Å": 2.58}}, "charge_e": 0.18, "volume_Å³": 15.8, "moment_μB": 0.0}, "host_atoms_displaced_over_1_Å_at_the_start": {"Ni": 1}, "rise_in_the_cell's_pressure_on_insertion_GPa": 2.58, "estimated_change_at_a_relaxed_volume_eV": {"solution_energy": -0.14, "barrier": -0.02}, "at_the_top": {"neighbours": {"Nb": {"count": 4, "shortest_Å": 2.68, "mean_Å": 2.86}, "Ni": {"count": 9, "shortest_Å": 2.37, "mean_Å": 2.75}}, "charge_e": 0.31, "volume_Å³": 16.7, "moment_μB": 0.0, "atoms_near": "Ni 0.26 1.56 1.77; Ni 0.29 2.42 -0.55; Ni -1.71 1.18 -1.50; Ni -0.32 -2.40 1.01; Nb 2.11 -1.27 -1.07; Ni -0.18 -2.34 -1.44; Nb -2.46 -1.25 -0.59; Ni 2.62 0.06 1.06; Ni -2.03 -0.77 1.96; Nb 0.52 1.19 -2.67; Nb 0.37 -0.75 2.86; Ni 2.53 1.34 -0.92; Ni -2.92 0.98 0.65; Ni 2.31 -2.15 1.70"}, "moving_most_across_the_top": "Nb, 2.7 Å from the guest", "at_the_end": {"neighbours": {"Nb": {"count": 7, "shortest_Å": 2.66, "mean_Å": 3.24}, "Ni": {"count": 9, "shortest_Å": 2.39, "mean_Å": 2.73}}, "charge_e": 0.45, "volume_Å³": 16.6, "moment_μB": 0.0}, "jump_Å": 2.2, "neighbours_left_behind": 5, "other_atoms_that_moved_over_1_Å": ["Ni 2.9", "Nb 2.4", "Ni 1.9", "Ni 1.9"], "band": [[0.0, 0.0], [0.1, 0.42], [0.4, 1.07], [0.9, 1.36], [1.2, 1.12], [1.5, 0.74], [1.6, 0.6], [1.8, 0.61], [1.9, 0.57], [2.1, 0.29], [2.2, 0.07]], "other_bands'_tops_eV": ["1.36", "1.39", "2.77 (unfinished)", "2.82 (unfinished)", "2.83 (unfinished)"], "moved_with_spin": false, "rise_in_the_cell's_pressure_from_start_to_top_GPa": 0.18}}, {"cell": 3, "took_the_site_of_a_host_atom": "Ni", "solution_energy_eV": {"r²SCAN": 0.3, "PBEsol": 0.19, "RPBE": 0.21}, "barrier_eV": {"r²SCAN": 2.42, "PBEsol": 2.44, "RPBE": 2.31}, "top_over_the_element_eV": {"r²SCAN": 2.71, "PBEsol": 2.64, "RPBE": 2.52}, "end_over_start_eV": {"r²SCAN": 2.37, "PBEsol": 2.43, "RPBE": 2.22}, "log10_of_the_hop's_rate_per_s": {"100 °C": {"r²SCAN": -19.8, "PBEsol": -20.1, "RPBE": -18.3, "spread": 1.8}, "400 °C": {"r²SCAN": -5.0, "PBEsol": -5.1, "RPBE": -4.1, "spread": 1.0}}, "in_r²SCAN": {"start's_distance_from_the_void_Å": 1.5, "at_the_start": {"neighbours": {"Nb": {"count": 7, "shortest_Å": 2.62, "mean_Å": 2.81}, "Ni": {"count": 7, "shortest_Å": 2.7, "mean_Å": 2.88}}, "charge_e": -0.31, "volume_Å³": 18.2, "moment_μB": 0.0, "atoms_near": "Nb -1.66 1.90 0.71; Nb -0.05 -1.78 1.92; Ni 1.23 0.23 -2.39; Nb 1.93 -1.82 -0.67; Ni -0.07 0.65 2.68; Ni 2.71 0.62 -0.48; Nb -0.58 -1.77 -2.18; Nb -1.25 1.21 -2.30; Ni 2.07 -0.27 2.01; Ni -2.19 -0.30 1.90; Ni -1.97 -2.13 0.29; Nb 1.52 2.16 1.33; Nb 0.92 2.58 -1.18; Ni -2.82 -0.62 -1.31; Ni -0.13 -3.49 -0.36"}, "host_atoms_displaced_over_1_Å_at_the_start": {"Ni": 2}, "rise_in_the_cell's_pressure_on_insertion_GPa": 2.25, "estimated_change_at_a_relaxed_volume_eV": {"solution_energy": -0.1, "barrier": -0.11}, "at_the_top": {"neighbours": {"Nb": {"count": 7, "shortest_Å": 2.71, "mean_Å": 3.03}, "Ni": {"count": 6, "shortest_Å": 2.52, "mean_Å": 2.64}}, "charge_e": -0.08, "volume_Å³": 18.6, "moment_μB": 0.0, "atoms_near": "Ni -2.41 0.60 0.39; Ni 1.91 1.48 -0.72; Ni 0.33 -2.18 1.30; Ni -1.50 -0.83 2.02; Ni -2.01 -1.80 -0.09; Nb -0.68 2.52 -0.73; Nb 2.50 -0.52 1.03; Nb 0.08 -2.50 -1.20; Nb -1.76 -0.08 -2.21; Ni 0.51 0.99 -2.66; Nb 2.29 -0.88 -1.85; Nb 0.54 -0.47 3.42; Nb -0.72 2.70 2.25"}, "moving_most_across_the_top": "the guest", "at_the_end": {"neighbours": {"Nb": {"count": 5, "shortest_Å": 2.6, "mean_Å": 2.75}, "Ni": {"count": 7, "shortest_Å": 2.54, "mean_Å": 2.73}}, "charge_e": -0.09, "volume_Å³": 18.0, "moment_μB": 0.0}, "jump_Å": 2.51, "neighbours_left_behind": 8, "other_atoms_that_moved_over_1_Å": ["Nb 2.1", "Ni 1.3"], "band": [[0.0, 0.0], [0.0, 0.03], [0.1, 0.18], [0.4, 0.72], [0.7, 1.55], [1.0, 2.12], [1.2, 2.3], [1.6, 2.36], [1.8, 2.35], [2.1, 2.37], [2.5, 2.32]], "other_bands'_tops_eV": ["3.73 (unfinished)", "4.38 (unfinished)", "6.01 (unfinished)"], "moved_with_spin": false, "rise_in_the_cell's_pressure_from_start_to_top_GPa": 0.97}}], "run_times": ["a search for paths on the learned potential PET-MAD-S 1.6 (101 atoms): 2,699 s on 16 vCPUs (Intel Xeon).", "r²SCAN relaxations and elastic bands in our DFT code, for a guest in a void, 12 runs (101 atoms): 44 to 88 s each on one H100.", "searches for saddles and their ends with a learned potential, and not DFT, 6 runs (101 atoms): 42 to 166 s each on one shared H100.", "searches for lower electronic states, and single points in r²SCAN, PBEsol and RPBE, in our DFT code, 6 runs (101 atoms): 116 to 158 s each on one H100.", "r²SCAN relaxation of an element's crystal in our DFT code (1 atoms): 9 s on 8 vCPUs (AMD EPYC).", "PBEsol relaxation of an element's crystal in our DFT code (1 atoms): 7 s on 8 vCPUs (AMD EPYC).", "RPBE relaxation of an element's crystal in our DFT code (1 atoms): 8 s on 8 vCPUs (AMD EPYC).", "searches for lower electronic states, and single points in r²SCAN, PBEsol and RPBE, in our DFT code, 3 runs (100 atoms): 40 to 52 s each on one H200."]}